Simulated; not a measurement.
{"property": "binding of a point defect to a dislocation", "host": "BAs", "host_structure": "zinc-blende", "dislocation": "90° Shockley partial", "burgers_vector": "1/6⟨112⟩, 1.95 Å long", "line": "⟨110⟩", "glide_plane": "{111}", "core": "As core", "form": "glide set, with the double-period reconstruction", "defect": "Ni in place of B", "series": ["Substitutes for B, and its vacancy, at the 90° Shockley partial (As core; double period) in BAs, by defect", "Ni in place of B at the dislocations of BAs, by dislocation"], "definition": "The defect's energy in the perfect crystal less that at its best place found at the core, each over the same cell without it, so that a positive value means attraction. The defect is defined by the atoms added and removed, and may take any shape. The main value has the Fermi level 15% of the way up each method's own gap, which is about as near to the middle as the clean cores stay neutral in both r²SCAN and HSE06, and on each side the charge that HSE06 makes stable there, among those found. The cores' own bands keep their filling.", "cell": "A periodic cell of 576 atoms, 13.5 Å long along the line, has two straight dislocations of opposite sign, joined by a ribbon of intrinsic stacking fault. Each lies 17 Å from the nearest other, and the cell was strained to cancel its mean stress, except along the line. The two cores are chemically unlike, and can carry opposite charges, which shifts each one's electrostatic potential. One dislocation takes the defect.", "method": "Plane-wave PAW DFT in our DFT code, at 0 K, with no vibrations or spin–orbit coupling. Every run has a cutoff of 330 eV (the middle of its fade, and below the program's default for many elements), with our DFT code's larger frozen core for As, and Gaussian smearing of 0.01 eV. r²SCAN relaxed the structures, at its own lattice. The values in HSE06 and a dielectric-dependent r²SCAN hybrid (10.7% exact exchange, which is 1/ε∞ in r²SCAN) are single points on those. Each supercell's energy follows our DFT code's search for lower electronic states, magnetic ones included. The reference is a perfect supercell of 576 atoms with the same length along the line. Forces are under 0.02 eV/Å, at the k-point (¼, ¼, ¼). Charged cells have Kumagai and Oba's correction, with r²SCAN's static permittivity (a mean of 9.4), and the two cells are aligned by the potential at the atoms farthest from the cores. A charge counts only where our own test finds its carriers bound to the defect, and not spread through the cell or along a core. A carrier that only a hybrid's own relaxation would trap is missed.", "search": "At the core the learned potential PET-OMat made 65 relaxations, from unlike sites and from random leaps. At each charge of the main search another learned potential relaxed 45 starts. DFT relaxed 21 structures: the lowest of those and some sites picked for their strain or bonding, and at other charges its own lowest and some with a bond opened. The perfect crystal was searched likewise, with 8 in DFT.", "known_errors": "This kind of calculation missed its small check against measurements. In Si, r²SCAN binds neutral O 44% and neutral B 90% more strongly than measured, and neutral Au 53% more weakly, though measurements average over sites. A weaker check of sites, mostly against images of nitride alloys, passed with 9 of 10: in eight cases in GaN, AlN and diamond (four from one experiment) r²SCAN puts the solute on the observed side of the core, as its size alone would, and in GaN it picks the dislocation that gathers more Al, but not the one that gathers more Mg. Binding energies in other hosts, and the charge levels, are unchecked. In 15 repeats, a cell with 1.8 times the atoms changed r²SCAN's binding by 0.025 eV (3%) on average, and by up to 0.08 eV (20%) for a charged dopant in GaAs. In 5, a longer line changed it by 0.016 eV (1%) on average. In 29 random cases, two searches from different seeds, one twice as wide and neither with exchanges of atoms, gave main values within 0.05 eV in 25. For a vacancy and an interstitial in SiC they differed by 0.6 and 0.7 eV (19 and 66%). In 6 cases the energy at some charge differed by over 0.1 eV, so the other charges and the levels are less sure. On 67 bindings in 14 semiconductors, r²SCAN in VASP differed by 0.024 eV (2%) on average, and at most by 0.18 eV (43%), for Cu in InP. That leaves out five in which VASP ended in another spin state, and those in which it gave no value. In 58 tests of r²SCAN, PBEsol and RPBE on small cells, these settings gave forces within 0.5% of those at 600 eV with the default cores.", "doubts": ["A charged defect's binding here includes the electrostatic potential of a charged line, which depends on the distance to the other core, and in a real crystal on its screening."], "charge": {"at_the_core": -1, "in_the_perfect_crystal": 0}, "binding_energy_eV": {"r²SCAN": 2.07, "HSE06": 2.05, "dielectric-dependent r²SCAN hybrid": 1.95}, "agreement": "All find attraction. They span 0.12 eV, or 6% of their mean size.", "by_charge": {"+2": {"r²SCAN at the core": "not calculated", "r²SCAN in the perfect crystal": "4 As at 2.21–2.22 Å, 1.0 μB, and metastable, as freeing carriers to a band gains 0.23 eV"}, "+1": {"r²SCAN at the core": "leaves holes in a band", "r²SCAN in the perfect crystal": "4 As at 2.22–2.23 Å, 2.0 μB"}, "0": {"r²SCAN at the core": "4 As at 2.18–2.20 Å, 3.0 μB, and metastable, as freeing carriers to a band gains 2.24 eV", "r²SCAN in the perfect crystal": "4 As at 2.22 Å, 3.0 μB"}, "−1": {"r²SCAN at the core": "4 As at 2.17–2.23 Å, 0.0 μB", "r²SCAN in the perfect crystal": "4 As at 2.19–2.23 Å, 2.0 μB", "binding_eV": {"r²SCAN": 2.42, "HSE06": 2.37}}, "−2": {"r²SCAN at the core": "5 As at 2.21–2.62 Å, 1.0 μB", "r²SCAN in the perfect crystal": "4 As at 2.18–2.21 Å, 1.0 μB", "binding_eV": {"r²SCAN": 3.7, "HSE06": 3.56}}, "−3": {"r²SCAN at the core": "4 As at 2.18–2.35 Å, 0.0 μB, but not stable while the clean core is neutral, so the core itself may hold these carriers", "r²SCAN in the perfect crystal": "not calculated"}}, "charge_levels": {"about": "Transitions between the charges that count, in eV above the perfect crystal's valence edge, so with no shallow, hydrogen-like ones. HSE06 has only the charges that r²SCAN makes stable, or nearly so, in or near its gap, at the core or in the crystal. The core's are given only within the window in which the clean core stays neutral, as judged by the clean array's bands and by opening a bond to trap two carriers. Here it's narrowed by a deeper trap, which separate runs found by relaxing a guest's charged form without the guest.", "r²SCAN": {"crystal's_gap": 1.4, "in_the_perfect_crystal": {"0/−1": 0.56, "−1/−2": 1.37}, "window": [0.11, 0.23], "at_the_core": "none found", "binding_eV_with_the_Fermi_level_at_the_window's_ends": [1.99, 2.23]}, "HSE06": {"crystal's_gap": 1.84, "in_the_perfect_crystal": {"0/−1": 0.59, "−1/−2": 1.64}, "window": [0.13, 0.6], "at_the_core": {"−1/−2": 0.45}, "binding_eV_with_the_Fermi_level_at_the_window's_ends": [1.9, 2.52]}}, "by_place": {"about": "r²SCAN's binding at each unlike place that it relaxed, with the charge 0 there and in the perfect crystal. It leaves out 4 where the defect didn't hold that charge or the other dislocation changed, which may be lower.", "columns": ["x from the core's middle (Å)", "y", "the clean site's volume (% over the crystal's)", "nearest atoms", "binding (eV)"], "rows": [[9.1, 8.4, 0.3, "4 As at 2.22–2.23 Å", 0.04, "between the dislocations"], [-2.6, -2.9, -4.3, "4 As at 2.18–2.20 Å", -0.38]]}, "structures_in_r²SCAN": {"about": "Of the main states. Atoms are given in Å from the guest, with z along the line, and at the core y normal to {111}. The crystal's nearest neighbours are 2.07 Å apart. A Löwdin charge depends on its basis, and suits only a comparison of the two places.", "clean_core": {"period_ang": 6.77, "in_6.77_ang_of_line": {"rings_of_3_4_5_or_7_atoms": {"5": 4, "7": 8}, "atoms_without_their_four_usual_neighbours": {"As bonded to 1 As and 3 B": 4}}, "shortest_and_longest_bonds_ang": {"B–As": [2.02, 2.24], "As–As": [2.54, 2.55]}, "least_and_greatest_bond_angle_deg": [94, 134]}, "at_the_core": {"ang_from_the_core's_middle": 1.0, "side": "level with its middle", "clean_site's_Voronoi_volume_percent_over_the_crystal's": 1.9, "clean_site's_neighbours": {"As": 4}, "electron's_potential_energy_at_the_clean_site_over_the_far_atoms'_eV": -0.83, "nearest_atoms": "4 As at 2.17–2.23 Å", "ang_off_its_site": 0.2, "host_atoms_that_moved_over_0.3_bonds": 0, "Lowdin_charge_e": 0.56, "moment_added_to_the_cell_muB": 0.0, "charge_correction_eV": 0.09, "atoms": ["Ni 0.00 0.00 0.00", "As -0.98 -1.00 -1.66", "As -0.89 1.99 -0.16", "As 1.94 -1.05 -0.24", "As -0.33 -0.98 1.97", "B 1.23 2.54 -0.21", "B 2.79 -0.23 1.43", "B 2.63 -0.21 -1.96", "As 2.32 1.85 1.47", "B -0.70 -2.99 1.59", "As -3.32 -1.00 -0.39", "As 2.29 1.86 -1.91", "B -1.90 2.63 1.52", "B -0.77 -3.04 -1.83", "As 0.18 -3.71 -0.15", "B 2.10 -3.07 -0.22"]}, "in_the_perfect_crystal": {"nearest_atoms": "4 As at 2.22 Å", "ang_off_its_site": 0.0, "host_atoms_that_moved_over_0.3_bonds": 0, "Lowdin_charge_e": 0.67, "moment_added_to_the_cell_muB": 3.0, "guest's_Hirshfeld_moment_muB": 1.17, "relaxation_volume_from_the_cell's_pressure_ang3": 10.1, "atoms": ["Ni 0.00 0.00 0.00", "As 1.05 -0.75 1.81", "As 1.05 -0.75 -1.81", "As 0.00 2.22 0.00", "As -2.09 -0.74 0.00", "B 0.01 -0.01 3.42", "B 0.01 -0.01 -3.42", "B -0.98 2.80 1.71", "B -0.98 2.80 -1.71", "B -2.97 -0.01 1.71", "B 1.98 2.80 0.00", "B -2.97 -0.01 -1.71", "B 2.97 -0.01 1.71", "B 2.97 -0.01 -1.72", "B -1.98 -2.80 0.00", "B 0.99 -2.80 1.71", "B 0.99 -2.80 -1.72"]}}, "run_times": ["r²SCAN relaxation of the host alone in the dipole's cell, with a search for lower electronic states, in our DFT code (576 atoms): 20 s on one H100.", "a search of a defect's sites and shapes, with the learned potential PET-OMat, 2 runs (576 atoms): 203 to 355 s each on 16 vCPUs (AMD EPYC 9755).", "r²SCAN relaxation of the defect in the dipole's cell, with a search for lower electronic states, in our DFT code, 21 runs (576 atoms): 31 to 61 s each on one H100.", "relaxations with a learned potential, and not DFT, 10 runs (576 atoms): 4 to 18 s each on one shared H100.", "r²SCAN relaxation of the host after the guest has left, in the dipole's cell, with a search for lower electronic states, in our DFT code, 4 runs (576 atoms): 21 to 25 s each on one H100.", "HSE06 single point of the defect in the dipole's cell, with a search for lower electronic states, in our DFT code, 3 runs (576 atoms): 53 to 80 s each on one H100.", "HSE06 single point of the host alone in the dipole's cell, with a search for lower electronic states, in our DFT code (576 atoms): 34 s on one H100.", "r²SCAN relaxation of carriers that the clean core traps, in the dipole's cell, with a search for lower electronic states, in our DFT code, 2 runs (576 atoms): 22 s each on one H100.", "HSE06 single point of carriers that the clean core traps, in the dipole's cell, with a search for lower electronic states, in our DFT code (576 atoms): 34 s on one H100.", "dielectric-dependent r²SCAN hybrid single point of the defect in the dipole's cell, with a search for lower electronic states, in our DFT code (576 atoms): 72 s on one H100.", "dielectric-dependent r²SCAN hybrid single point of the host alone in the dipole's cell, with a search for lower electronic states, in our DFT code (576 atoms): 42 s on one H100.", "r²SCAN relaxation of the host alone in the perfect supercell, with a search for lower electronic states, in our DFT code (576 atoms): 20 s on one H100.", "r²SCAN relaxation of the defect in the perfect supercell, with a search for lower electronic states, in our DFT code, 8 runs (576 atoms): 37 to 64 s each on one H100.", "HSE06 single point of the defect in the perfect supercell, with a search for lower electronic states, in our DFT code, 5 runs (576 atoms): 53 to 102 s each on one H100.", "HSE06 single point of the host alone in the perfect supercell, with a search for lower electronic states, in our DFT code (576 atoms): 38 s on one H100.", "dielectric-dependent r²SCAN hybrid single point of the defect in the perfect supercell, with a search for lower electronic states, in our DFT code (576 atoms): 56 s on one H100.", "dielectric-dependent r²SCAN hybrid single point of the host alone in the perfect supercell, with a search for lower electronic states, in our DFT code (576 atoms): 47 s on one H100."]}